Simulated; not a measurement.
{"title": "On LaF₃(0001), one La atom takes 1 N₂H₄", "sort": "ligand addition", "process": "A model of a step in thermal atomic layer etching. Materials and reagents are varied systematically, so this pair needn't be a known or workable etch.", "surface": "LaF₃(0001). The reacting atom is one of the top La atoms, chosen for its low coordination. It starts with 9 F as neighbours, of which no F is terminal.", "notation": "Each energy is that of its equation's right side less the left, so it's negative where energy is released. What isn't in square brackets is a gas.", "series": [{"series": "On fluorides and fluorinated surfaces, a metal atom takes 1 N₂H₄", "what_changes": "the surface", "here": "LaF₃(0001)"}, {"series": "On LaF₃(0001), one La atom takes 1 of a neutral base", "what_changes": "the ligand", "here": "N₂H₄"}, {"series": "On LaF₃(0001), one La atom takes one N₂H₄ after another", "what_changes": "their number", "here": 1}], "method": {"slab": "The slab was cut from the crystal, at r²SCAN+rVV10's lattice, as a stoichiometric and nonpolar one whose ending the learned potential PET-MAD chose. Both its sides were relaxed in r²SCAN+rVV10 before its lowest atoms were held. For this record DFT relaxed all but the 24 held atoms of the slab's 108 (La₂₇F₈₁), in a periodic cell of 12.39 by 12.39 Å at 60° (1.33 nm²) that is 30 Å high.", "dft": "Plane-wave PAW DFT in our DFT code, with a cutoff of 570 eV (around which the plane waves fade out), the Γ point alone, Gaussian smearing of 0.02 eV and a dipole correction. Each gas is one molecule in a box, at the same cutoff. Structures were converged on r²SCAN+rVV10's own forces, to 0.03 eV/Å unless a doubt says otherwise, by our optimiser, in which a learned potential only chooses the next point. Each energy is then a single point with a search for lower electronic states, magnetic ones included. The values in HSE06-D3(BJ), rev-vdW-DF2, RPBE and ωB97M-V are such single points on r²SCAN+rVV10's structures, and not those methods' own minima or saddles. RPBE has no dispersion term, so can put a state that dispersion binds, as it does a large adsorbed molecule, far too high.", "search": "Each changed surface was searched with the potential PET-MAD-S 1.6, learned from r²SCAN without spin, with D3(BJ) added, in 144 to 480 relaxations from random starts, short hot dynamics, ligands placed anew and hops of anions. Only forms in which every ligand is whole and bonded to the reacting atom, and no other metal atom has moved by over 1.6 Å, were counted. Those counts include a deeper search, from new starts and with more moves of anions, for the surface without its La atom and 3 F. The vacancy was also searched without the limit on moves, which gained 0.1 eV at most. Molecules' shapes and spins were searched with the learned potential OrbMol-v2. DFT relaxed the lowest one or few of each, and its own lowest is given. A lower form may exist.", "crystal": "The bulk crystal is LaF₃ in the space group P-3c1, relaxed in r²SCAN+rVV10, with a 4×4×3 mesh of k-points."}, "known_errors": ["This sort of step hasn't been checked against measurements on surfaces.", "A search with twice the effort and another seed led DFT to a form of one of the changed surfaces over 0.1 eV lower in 11 of 46 repeated cases (by up to 1.33 eV). Those repeats were made without any deeper search. On halides, slabs with 1.5 to 2.1 times the atoms changed 12 cases' energies by 0.076 eV on average (2.1% of their mean size), and by at most 0.22. VASP, on the same structures and where it found the same total moments, changed 26 cases' energies by 0.035 eV on average (1.3% of their mean size), and by at most 0.18. A finer k-mesh changed 24 cases' energies by 0.007 eV on average (0.2% of their mean size), and by at most 0.08.", "With two or more ligands on the atom, one search alone can miss a far lower form. ", "Molecules and crystals passed our check of the changes between like cases, against measured or tabulated enthalpies, which include the vibrations that these energies lack. r²SCAN+rVV10's mean errors, with their shares of the enthalpies' mean size, were 0.17 eV (5%) for 19 sublimations of halides, 0.10 eV (9%) for 13 gaseous dimers and adducts, 0.31 eV (33%) for 9 gas reactions that each exchange two to four F for Cl (half of it from InF₃ alone) and 0.33 eV (35%) for 4 reactions that form gaseous acetylacetonates. In the first two groups its values mostly lie above the enthalpies. On r²SCAN+rVV10's structures the four shares were 4, 8, 50 and 52% in HSE06-D3(BJ); 11, 10, 39 and 46% in rev-vdW-DF2; 43, 42, 41 and 53% in RPBE; 4, 5, 35 and 24% in ωB97M-V.", "Energies are electronic ones, extrapolated to no smearing, with no zero-point, thermal or entropy terms and no spin–orbit coupling. They hold for this slab and coverage, and the slab's size wasn't varied for this case.", "These are differences between minima. No barrier was calculated, nor any decomposition of the ligands, and each gas is the one written molecule, though some would condense or form larger ones."], "values": [{"quantity": "energy to take up the last ligand", "definition": "[the starting surface] + N₂H₄ → [the surface with 1 N₂H₄ on its La atom]", "eV": {"r²SCAN+rVV10": -1.09, "HSE06-D3(BJ)": -1.07, "rev-vdW-DF2": -0.98, "RPBE": -0.46, "ωB97M-V": -1.07}, "agreement": "The 4 methods with dispersion agree on the sign, and span 0.11 eV, or 10% of r²SCAN+rVV10's value. RPBE, without dispersion, has the same sign as r²SCAN+rVV10."}, {"quantity": "energy for the atom to leave with its ligands", "definition": "[the surface with 1 N₂H₄ on its La atom] → [the surface without its La atom and 3 F] + LaF₃(N₂H₄)", "eV": {"r²SCAN+rVV10": 6.3, "HSE06-D3(BJ)": 5.89, "rev-vdW-DF2": 5.3, "RPBE": 2.76, "ωB97M-V": 6.47}, "agreement": "The 4 methods with dispersion agree on the sign, and span 1.17 eV, or 19% of r²SCAN+rVV10's value. RPBE, without dispersion, has the same sign as r²SCAN+rVV10."}, {"quantity": "energy for the atom to leave as its plain halide", "definition": "[the starting surface] → [the surface without its La atom and 3 F] + LaF₃", "eV": {"r²SCAN+rVV10": 6.3, "HSE06-D3(BJ)": 5.88, "rev-vdW-DF2": 5.32, "RPBE": 3.04, "ωB97M-V": 6.5}, "agreement": "The 4 methods with dispersion agree on the sign, and span 1.18 eV, or 19% of r²SCAN+rVV10's value. RPBE, without dispersion, has the same sign as r²SCAN+rVV10."}, {"quantity": "energy of the whole removal from this site", "definition": "[the starting surface] + N₂H₄ → [the surface without its La atom and 3 F] + LaF₃(N₂H₄)", "eV": {"r²SCAN+rVV10": 5.21, "HSE06-D3(BJ)": 4.82, "rev-vdW-DF2": 4.31, "RPBE": 2.3, "ωB97M-V": 5.4}, "agreement": "The 4 methods with dispersion agree on the sign, and span 1.09 eV, or 21% of r²SCAN+rVV10's value. RPBE, without dispersion, has the same sign as r²SCAN+rVV10."}, {"quantity": "energy of the whole removal from the bulk crystal", "definition": "[one La atom's share of the bulk crystal] + N₂H₄ → LaF₃(N₂H₄)", "eV": {"r²SCAN+rVV10": 3.48, "HSE06-D3(BJ)": 3.35, "rev-vdW-DF2": 2.92, "RPBE": 1.64, "ωB97M-V": 3.63}, "agreement": "The 4 methods with dispersion agree on the sign, and span 0.71 eV, or 20% of r²SCAN+rVV10's value. RPBE, without dispersion, has the same sign as r²SCAN+rVV10."}], "states": {"about": "All of these are r²SCAN+rVV10's, unless a key names another method. An atom's number is its place in the cell, and a bonded neighbour is any atom within about 1.3 times the sum of the covalent radii. A slab's gap and edges are those of the whole thin slab at its k-points, surface states and underside included, so they aren't the material's own. Where a molecule has no bound empty level, its LUMO is a state of its box. The dipole is the whole cell's, and is positive where its positive end is on top. Numbers differ from state to state. Positions are those of the reacting atom, its ligands and their bonded neighbours, or of the atoms around a vacancy, with the vacuum along +z.", "each": [{"state": "the starting surface", "formula": "La₂₇F₈₁", "bonded_neighbours_Å": {"La27": "9 F at 2.37 to 2.97"}, "bonds_that_tie_it_to_the_surface_Å": {"La27": [2.37, 2.41, 2.42, 2.43, 2.48, 2.49, 2.51, 2.59, 2.97]}, "bader_charges_e": {"La27": 2.39}, "gap_eV": {"r²SCAN+rVV10": 6.93, "HSE06-D3(BJ)": 9.03}, "band_edges_from_the_vacuum_eV": {"r²SCAN+rVV10": {"highest_filled": -8.97, "lowest_empty": -2.04}, "HSE06-D3(BJ)": {"highest_filled": -10.04, "lowest_empty": -1.01}}, "dipole_e_Å": 0.01, "positions_Å": "La27 4.07 2.27 14.47; F65 6.55 1.16 13.26; F75 4.26 2.13 12.07; F83 3.93 4.47 13.26; F84 1.91 1.52 13.26; F85 4.13 0.00 13.67; F86 2.06 3.58 15.10; F87 6.19 3.58 14.66; F98 5.65 0.96 15.67; F99 2.54 0.83 15.67"}, {"state": "the surface with 1 N₂H₄ on its La atom", "formula": "La₂₇N₂H₄F₈₁", "other_starts_relaxed_by_dft_lie_higher_by_eV": [0.12], "bonded_neighbours_Å": {"La27": "9 F at 2.41 to 2.94, N109 2.67"}, "bonds_that_tie_it_to_the_surface_Å": {"La27": [2.41, 2.44, 2.47, 2.48, 2.49, 2.51, 2.54, 2.61, 2.94]}, "ligands'_bonds_to_metal_atoms_Å": ["N₂H₄: N109–La27 2.67"], "rise_from_its_starting_place_Å": 0.05, "bader_charges_e": {"La27": 2.37, "N109": -0.77, "sum over the ligands": 0.07}, "gap_eV": {"r²SCAN+rVV10": 4.87, "HSE06-D3(BJ)": 6.51}, "band_edges_from_the_vacuum_eV": {"r²SCAN+rVV10": {"highest_filled": -6.41, "lowest_empty": -1.53}, "HSE06-D3(BJ)": {"highest_filled": -7.23, "lowest_empty": -0.72}}, "dipole_e_Å": 0.38, "positions_Å": "La27 4.08 2.26 14.52; F65 6.52 1.18 13.28; F75 4.25 2.14 12.05; F83 3.95 4.49 13.31; F84 1.91 1.52 13.28; F85 4.12 -0.01 13.69; F86 2.05 3.61 15.12; F87 6.19 3.59 14.66; F98 5.68 0.86 15.71; F99 2.49 0.81 15.71; N109 4.18 3.00 17.08; N110 5.42 2.77 17.76; H111 4.03 4.00 17.04; H112 3.39 2.56 17.55; H113 5.28 2.78 18.77; H114 5.73 1.85 17.48"}, {"state": "N₂H₄", "formula": "N₂H₄", "other_starts_relaxed_by_dft_lie_higher_by_eV": [0.12], "bader_charges_e": {"N1": -0.69}}, {"state": "the surface without its La atom and 3 F", "formula": "La₂₆F₇₈", "other_starts_relaxed_by_dft_lie_higher_by_eV": [0.05, 0.15], "bonded_neighbours_Å": {"F82": "La15 2.37, La26 2.47, La14 2.67", "F73": "La25 2.37, La26 2.58, La24 2.66", "F81": "La5 2.45, La24 2.46, La22 2.61", "F94": "La7 2.43, La19 2.55, La25 2.61", "F84": "La19 2.33, La22 2.37", "F83": "La7 2.31, La14 2.42", "F95": "La14 2.32, La15 2.37", "La15": "8 F at 2.37 to 2.96"}, "gap_eV": {"r²SCAN+rVV10": 6.39, "HSE06-D3(BJ)": 8.53}, "dipole_e_Å": 0.2, "positions_Å": "La15 0.14 2.26 14.46; F73 4.30 2.24 11.92; F81 4.04 4.77 13.41; F82 2.01 1.29 13.35; F83 4.10 -0.75 15.29; F84 -5.83 3.83 15.07; F94 6.53 1.07 13.49; F95 1.17 0.60 15.81"}, {"state": "LaF₃(N₂H₄)", "formula": "LaN₂H₄F₃", "other_starts_relaxed_by_dft_lie_higher_by_eV": [0.07], "bonded_neighbours_Å": {"La1": "F2 2.13, F4 2.13, F3 2.17, N5 2.73, N6 2.84"}, "bader_charges_e": {"La1": 2.24, "F2": -0.77, "F3": -0.78, "F4": -0.77, "N5": -0.75}, "homo_lumo_gap_eV": {"r²SCAN+rVV10": 6.23, "HSE06-D3(BJ)": 6.86}, "positions_Å": "La1 8.00 7.82 8.34; F2 6.23 7.39 7.24; F3 8.02 9.54 9.68; F4 9.03 6.09 9.02; N5 10.00 9.32 7.25; N6 8.88 10.22 7.10; H7 10.29 9.03 6.33; H8 10.80 9.76 7.70; H9 8.65 10.55 8.04; H10 9.12 11.02 6.53"}, {"state": "LaF₃", "formula": "LaF₃", "bonded_neighbours_Å": {"La1": "F2 2.10, F3 2.10, F4 2.10"}, "bader_charges_e": {"La1": 2.24, "F4": -0.75}}]}, "run_times": ["r²SCAN+rVV10 relaxation in our DFT code, with the learned potential PET-MAD choosing the steps, 9 runs (104 to 114 atoms): 36 to 186 s each on 16 vCPUs (AMD EPYC, Intel Xeon).", "r²SCAN+rVV10 single point in our DFT code, with a search for lower electronic states, 9 runs (104 to 114 atoms): 54 to 210 s each on 16 vCPUs (AMD EPYC, Intel Xeon, Intel Xeon 6975P-C).", "search for low forms with the learned potential PET-MAD and D3(BJ), 5 runs (104 to 114 atoms): 917 to 3,701 s each on 16 vCPUs (AMD EPYC, Intel Xeon).", "search for low forms with the learned potential PET-MAD and D3(BJ) (108 atoms): 1,878 s on 32 vCPUs (AMD EPYC).", "rev-vdW-DF2 single point in our DFT code, with a search for lower electronic states, 4 runs (104 to 114 atoms): 42 to 82 s each on 16 vCPUs (AMD EPYC).", "RPBE single point in our DFT code, with a search for lower electronic states, 4 runs (104 to 114 atoms): 34 to 83 s each on 16 vCPUs (AMD EPYC, Intel Xeon).", "HSE06-D3(BJ) single point in our DFT code, with a search for lower electronic states, 2 runs (104 to 108 atoms): 15 to 16 s each on one H100.", "ωB97M-V single point in our DFT code, with a search for lower electronic states, 3 runs (104 to 108 atoms): 33 to 36 s each on one H200.", "HSE06-D3(BJ) single point in our DFT code, with a search for lower electronic states (114 atoms): 603 s on 16 vCPUs (Intel Xeon).", "ωB97M-V single point in our DFT code, with a search for lower electronic states (114 atoms): 1,436 s on 16 vCPUs (AMD EPYC).", "search for a molecule's low forms with the learned potential OrbMol-v2, 3 runs (4 to 10 atoms): 17 to 29 s each on 8 vCPUs (AMD EPYC).", "r²SCAN+rVV10 relaxation of a molecule in our DFT code, with the learned potential OrbMol-v2 choosing the steps, 5 runs (4 to 10 atoms): 25 to 52 s each on 16 vCPUs (AMD EPYC, Intel Xeon).", "r²SCAN+rVV10 single point of a molecule in our DFT code, with a search for lower electronic states, 5 runs (4 to 10 atoms): 27 to 156 s each on 8 vCPUs (AMD EPYC, Intel Xeon).", "rev-vdW-DF2 single point of a molecule in our DFT code, with a search for lower electronic states, 3 runs (4 to 10 atoms): 22 to 113 s each on 8 vCPUs (AMD EPYC, Intel Xeon).", "RPBE single point of a molecule in our DFT code, with a search for lower electronic states, 3 runs (4 to 10 atoms): 13 to 69 s each on 8 vCPUs (AMD EPYC, Intel Xeon).", "HSE06-D3(BJ) single point of a molecule in our DFT code, with a search for lower electronic states, 2 runs (4 to 6 atoms): 21 to 27 s each on 8 vCPUs (AMD EPYC).", "ωB97M-V single point of a molecule in our DFT code, with a search for lower electronic states, 2 runs (4 to 6 atoms): 74 to 84 s each on 8 vCPUs (AMD EPYC).", "HSE06-D3(BJ) single point of a molecule in our DFT code, with a search for lower electronic states (10 atoms): 32 s on 16 vCPUs (AMD EPYC).", "ωB97M-V single point of a molecule in our DFT code, with a search for lower electronic states (10 atoms): 209 s on 16 vCPUs (AMD EPYC).", "HSE06-D3(BJ) single point in our DFT code, with a search for lower electronic states (104 atoms): 16 s on one H200.", "r²SCAN+rVV10 single point of the bulk crystal in our DFT code, with a search for lower electronic states (24 atoms): 11 s on 16 vCPUs (AMD EPYC).", "rev-vdW-DF2 single point of the bulk crystal in our DFT code, with a search for lower electronic states (24 atoms): 9 s on 16 vCPUs (AMD EPYC).", "RPBE single point of the bulk crystal in our DFT code, with a search for lower electronic states (24 atoms): 9 s on 16 vCPUs (AMD EPYC).", "HSE06-D3(BJ) single point of the bulk crystal in our DFT code, with a search for lower electronic states (24 atoms): 364 s on 16 vCPUs (AMD EPYC).", "ωB97M-V single point of the bulk crystal in our DFT code, with a search for lower electronic states (24 atoms): 36 s on one H200."]}